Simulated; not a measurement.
{"property": "core-level binding energies and their shifts (XPS)", "surface": "AlN(10-10), with one NH₂ on each top Al and one H on each top N", "species": "What this step leaves on the surface.", "step": "Condensation, on AlN(10-10), with one NH₂ on each top Al and one H on each top N: first HfCl₄ binds at N–H and loses Cl as HCl; then NH₃ replaces the grafted group's Cl with NH₂, releasing HCl (three times); and in this step the grafted group loses NH₂ as NH₃ to another N–H", "equation": "N–H* + N–Hf(NH₂)₃* → (N)₂Hf(NH₂)₂* + NH₃", "notation": "A star marks what is bound to the surface. The atoms before a grafted atom count the surface's hydrogens that its ligands have taken, and it may be bonded to more.", "molecules": ["HfCl₄, hafnium tetrachloride", "NH₃, ammonia"], "structure_from": "r²SCAN+rVV10 in our DFT code relaxed it, after a search with a learned potential. In that functional the step's energy is -0.21 eV, where a negative one is downhill. That doesn't show that the step occurs, and the product may have lower forms.", "series": ["Core levels after a step on several surfaces: first HfCl₄ binds at X–H and loses Cl as HCl; then NH₃ replaces the grafted group's Cl with NH₂, releasing HCl (three times); and in this step the grafted group loses NH₂ as NH₃ to another X–H, changing the surface", "Core levels after a step on AlN(10-10), with one NH₂ on each top Al and one H on each top N: first MCl₄ binds at N–H and loses Cl as HCl; then NH₃ replaces the grafted group's Cl with NH₂, releasing HCl (three times); and in this step the grafted group loses NH₂ as NH₃ to another N–H, changing the central atom M"], "slab": "The slab was cut from the bulk crystal, with 4 bilayers and the same ending on its back. That and the lowest 2 bilayers are held. The best arrangements from annealing with the learned potential PET-MAD-S were at most 0.01 eV lower in DFT. Here its cell has 48 Al, 62 N, 38 H and Hf in all, on 0.93 nm², which makes 1.08 of the added species per nm².", "definition": "A binding energy is the energy that takes one electron out of that atom's core shell, with the other electrons relaxed and the nuclei held, as in the main line of an X-ray photoelectron spectrum (XPS). It counts from the clean face's vacuum level, with the substrate's own lines held where they are on the clean face, as spectra are aligned in practice. A measured spectrum counts from the sample's Fermi level, and so lies several eV lower, so it's the distances between the lines here, the substrate's included, that compare with one. A shift is this line less the other, so that a positive one is a higher binding energy. Its initial-state part is the change in the depth of the shell's Kohn–Sham level without a hole, and its final-state part is the rest, which is negative where the hole is better screened. Satellites, multiplets and vibrations are left out.", "method": "Plane-wave PAW DFT in VASP 6.6.1, in r²SCAN, HSE06 and PBEsol, all on that one structure, with a cutoff of 450 eV, real-space projectors, Gaussian smearing of 0.05 eV, the Γ point, and the Coulomb kernel cut off across the vacuum. The PAW files are Al_GW, N_GW, H and Hf_sv_GW. Each energy is the difference of two self-consistent total energies, with and without the hole (ΔSCF). The hole is spherical and has no spin, and the rest of the core is frozen. The runs have no spin. The electron leaves the slab. Our own classical correction turns the thin slab, with a hole in every cell, into a thick solid with one hole. It treats the hole as a charge in a layered dielectric (after Komsa and Pasquarello, Phys. Rev. Lett. 110, 095505, 2013), whose permittivity is the slab's own answer to a field in r²SCAN. With a hole the bands' fillings are held, with few or no empty bands, so VASP's warnings of too few bands and of their order are expected. The energy is minimised until a step gains under 3 meV, or for at most 16 steps (twice, if those still gain over 30), in PBEsol from the ground state's orbitals, and then in each other functional from the last one's. That aims at the state which grows out of the ground state, though where the hole pulls an empty level down, electrons can drift into it. Charges are Bader's, from critic2, and count the hole's own. They're only a rough guide to a shift, since a hole makes its atom's basin swell, and the border between two atoms of one element moves easily. So a species' gain of Bader electrons overstates what the hole draws from the slab, most of all where its atom is bonded to the surface. A bond here is a distance within about 0.4 Å of the sum of two covalent radii.", "scale": "The calculation gives only differences, so each functional is made to match one measured line of each element, which no shift depends on: Hf 4f7/2 at 14.2 eV from the Fermi level in hafnium (as given by the X-Ray Data Booklet), with HSE06 made to match r²SCAN on HfCl4 gas instead; N 1s at 405.52 eV in NH3 gas (as given by Jana and Herbert, 2023); Al 2p3/2 at 72.7 eV from the Fermi level in aluminium (as given by Preobrajenski et al., 2021), with HSE06 made to match r²SCAN on AlCl3 gas instead. ", "known_errors": "Our lab check was on OH, water and small molecules on oxides, half of them on TiO₂. r²SCAN missed 14 measured shifts between two lines of one element in one sample by 0.30 eV on average, or 11% of their mean size (HSE06 by 0.31 eV and PBEsol by 0.29 eV), and by 1.1 at most, and had the right sign in 14 of the 14 of 0.2 eV or more. It missed 4 distances between lines of unlike elements by 0.34 eV on average, or 0.16% (HSE06 by 0.26 eV and PBEsol by 0.53 eV), and by 0.5 at most. That met our own marks. It had no case like this one, with such a species on this sort of substrate, so these values' errors may be larger. A transition metal's own line in a compound is less sure: r²SCAN missed 6 measured shifts of Ti, Cr, Fe and Co between gases by 0.45 eV on average, or 18% (HSE06 by 0.30 eV). The scale of Hf and Al is set in a metallic crystal, and carries over to other materials less well. On such scales r²SCAN's binding energies of gases were off from measurements by -0.1 to +0.1 eV for Sn, -1.2 to -0.3 eV for Ti, -1.1 to -0.3 eV for Cr, +0.3 to +0.4 eV for Fe and +0.2 to +0.9 eV for Co (at most 0.3%), and no other element was tested. A distance between such a line and another element's has that error too, and shifts between like compounds should be surer. On the molecules by which we chose the PAW files, r²SCAN's shifts differed on average from those of all-electron PySCF, whose whole core relaxes, by 0.04 eV for Hf (2%; 3 molecules; 0.25 eV in the final-state part alone), 0.04 eV for N (1%; 8 molecules; 0.02 eV in the final-state part alone) and 0.15 eV for Al (6%; 6 molecules; 0.09 eV in the final-state part alone). In tests on a few insulators and semiconductors, a line moved by 0.03 eV on average and 0.16 at most with the holes twice as far apart, at the same coverage (21 holes, in PBEsol); by 0.03 eV on average and 0.10 at most with a thicker slab (9 holes, in PBEsol); by 0.01 eV on average and 0.08 at most with a finer k-mesh (15 holes, in PBEsol); by 0.03 eV on average and 0.13 at most with a cutoff of 600 eV and exact projectors (9 holes, in r²SCAN). Between our thin slabs of one compound, the distance of the substrate's own lines from each other varies by up to about 0.4 eV (0.7 in SrTiO₃). No shift of a surface species from a free molecule was checked against measurements, and such a one also has the error of the face's vacuum level. The lines are for this coverage, and include the field of the species in the other cells. In three PBEsol tests outside metals, a quarter of the coverage moved a line by 0.14 to 0.37 eV, or 14 to 27% of the species' change to the vacuum level. A line also depends on its structure: bonds 0.02 Å shorter moved one molecule's Hf 4f by 0.22 eV.", "substrate": {"about": "Its own lines are of a hole on one atom near the clean slab's middle, which is only 6 Å under its outermost atoms, moved by their initial-state shifts to the mean of that element's atoms there.", "binding_energy_eV": {"Al 2p3/2": {"r²SCAN": 77.44, "HSE06": 77.36, "PBEsol": 77.21}, "N 1s": {"r²SCAN": 400.87, "HSE06": 400.94, "PBEsol": 400.94}}, "electronic_permittivity_in_the_slab's_middle_in_r²SCAN": 4.1, "change_of_the_vacuum_level_from_the_clean_face's_in_r²SCAN_eV": -0.28}, "lines": [{"line": "Hf 4f7/2", "atom": "Hf1", "which_is": "Hf in H4HfN2, bonded to 2 N, and to 3 N of the surface", "atoms_like_it_with_itself": 1, "bond_lengths_ang": {"N": [2.06, 2.06], "surface N": [2.05, 2.18, 2.35]}, "height_over_the_clean_face's_outermost_heavy_atom_ang": 0.4, "binding_energy_eV": {"r²SCAN": 20.13, "HSE06": 20.05, "PBEsol": 19.78}, "shifts": [{"from": "free HfCl4's Hf bonded to 4 Cl", "eV": {"r²SCAN": -4.14, "HSE06": -4.22, "PBEsol": -4.1}, "initial-state_part_in_r²SCAN_eV": -3.07, "final-state_part_in_r²SCAN_eV": -1.07}], "in_r²SCAN": {"bader_charge_without_and_with_the_hole_e": [2.44, 2.51], "species'_gain_of_bader_electrons_with_the_hole": 0.57, "correction_for_the_hole's_images_already_included_eV": 3.9}}, {"line": "N 1s", "atom": "N2", "which_is": "N in H4HfN2, bonded to 2 H and Hf", "atoms_like_it_with_itself": 2, "bond_lengths_ang": {"H": [1.01, 1.01], "Hf": [2.06]}, "hydrogen_bonds": ["accepted from N, 2.19 Å from the H"], "height_over_the_clean_face's_outermost_heavy_atom_ang": 1.4, "binding_energy_eV": {"r²SCAN": 402.22, "HSE06": 402.23, "PBEsol": 402.22}, "shifts": [{"from": "the substrate's own line", "eV": {"r²SCAN": 1.35, "HSE06": 1.29, "PBEsol": 1.27}, "initial-state_part_in_r²SCAN_eV": 0.47, "final-state_part_in_r²SCAN_eV": 0.88}, {"from": "free NH3's N bonded to 3 H", "eV": {"r²SCAN": -3.3, "HSE06": -3.29, "PBEsol": -3.3}, "initial-state_part_in_r²SCAN_eV": -0.57, "final-state_part_in_r²SCAN_eV": -2.73}], "in_r²SCAN": {"bader_charge_without_and_with_the_hole_e": [-1.41, -1.29], "species'_gain_of_bader_electrons_with_the_hole": 0.25, "correction_for_the_hole's_images_already_included_eV": 4.1}}, {"line": "N 1s", "atom": "N3", "which_is": "surface N bonded to 2 H and Al, and to Hf of the species", "atoms_like_it_with_itself": 1, "bond_lengths_ang": {"H": [1.02, 1.02], "Al": [1.88], "species Hf": [2.35]}, "hydrogen_bonds": ["donated to N, 2.21 Å from the H", "donated to N, 2.19 Å from the H"], "height_over_the_clean_face's_outermost_heavy_atom_ang": 0.0, "binding_energy_eV": {"r²SCAN": 402.36, "HSE06": 402.41, "PBEsol": 402.28}, "shifts": [{"from": "the substrate's own line", "eV": {"r²SCAN": 1.49, "HSE06": 1.47, "PBEsol": 1.34}, "initial-state_part_in_r²SCAN_eV": 0.61, "final-state_part_in_r²SCAN_eV": 0.88}], "in_r²SCAN": {"bader_charge_without_and_with_the_hole_e": [-1.65, -1.46], "correction_for_the_hole's_images_already_included_eV": 3.85}}, {"line": "N 1s", "atom": "N4", "which_is": "surface N bonded to H and Al, and to Hf of the species", "atoms_like_it_with_itself": 1, "bond_lengths_ang": {"H": [1.01], "Al": [1.82], "species Hf": [2.05]}, "height_over_the_clean_face's_outermost_heavy_atom_ang": 0.1, "binding_energy_eV": {"r²SCAN": 400.71, "HSE06": 400.73, "PBEsol": 400.84}, "shifts": [{"from": "the substrate's own line", "eV": {"r²SCAN": -0.16, "HSE06": -0.21, "PBEsol": -0.11}, "initial-state_part_in_r²SCAN_eV": -0.42, "final-state_part_in_r²SCAN_eV": 0.26}], "in_r²SCAN": {"bader_charge_without_and_with_the_hole_e": [-1.73, -1.41], "correction_for_the_hole's_images_already_included_eV": 3.86}}, {"line": "N 1s", "atom": "N5", "which_is": "surface N bonded to 3 Al, and to Hf of the species", "atoms_like_it_with_itself": 1, "bond_lengths_ang": {"Al": [1.85, 1.85, 1.9], "species Hf": [2.18]}, "height_over_the_clean_face's_outermost_heavy_atom_ang": -1.8, "binding_energy_eV": {"r²SCAN": 400.58, "HSE06": 400.66, "PBEsol": 400.7}, "shifts": [{"from": "the substrate's own line", "eV": {"r²SCAN": -0.29, "HSE06": -0.28, "PBEsol": -0.24}, "initial-state_part_in_r²SCAN_eV": -0.28, "final-state_part_in_r²SCAN_eV": -0.01}], "in_r²SCAN": {"bader_charge_without_and_with_the_hole_e": [-2.26, -1.7], "correction_for_the_hole's_images_already_included_eV": 3.69}}], "agreement_of_the_functionals": {"shifts_whose_sign_they_agree_on": 6, "shifts_whose_sign_they_disagree_on": 0, "their_mean_span": "0.08 eV, or 5% of the shifts' mean size"}, "clean_face's_top_atoms'_binding_energies_in_r²SCAN_eV": ["N bonded to 2 H and Al, 0.0 Å deep: 401.86", "N bonded to H and 3 Al, 1.8 Å deep: 401.85", "N bonded to 4 Al, 2.7 Å deep: 400.91"], "structure": {"about": "In Å, with z along the outward normal. The atoms with lines are numbered, and the rest of the species and the slab's nearest atoms follow.", "cell_ang": [[10.556, 0.0, 0.0], [-4.685, 8.773, 0.0], [0.0, 0.0, 26.0]], "atoms": ["Hf1 0.00 0.00 0.00", "N2 -1.65 -0.68 1.04", "N3 -1.10 2.05 -0.34", "N4 0.95 -1.78 -0.34", "N5 0.03 -0.06 -2.18", "N 1.49 0.99 1.03", "H 1.34 1.67 1.77", "H 2.42 0.59 1.15", "H -2.13 -0.18 1.78", "H -1.83 -1.67 1.17", "H 1.32 -2.48 0.29", "H -2.02 2.00 0.10", "H -0.53 2.79 0.10", "Al 0.92 -1.74 -2.16", "Al -1.59 -0.26 -3.06", "Al 1.10 1.17 -3.06", "Al -1.38 2.59 -2.12", "H -3.40 0.29 0.16", "H 1.65 2.99 0.16", "H 3.24 -1.22 0.17", "H -0.79 -3.37 0.16", "H 2.63 1.63 -1.23", "H -2.82 -1.29 -1.23", "N 4.01 -0.93 -0.42", "N -1.46 -3.85 -0.42", "H 4.77 -0.55 0.13", "H -2.20 -4.27 0.14", "H -2.46 4.60 -1.25", "N -3.94 1.00 -0.32", "N 1.35 3.83 -0.32", "N -2.51 1.38 -3.04", "N 0.24 2.85 -3.04", "N -0.16 -3.00 -3.05", "N 2.58 -1.54 -3.05"]}, "run_times": ["the ground state of a slab in VASP, in PBEsol and then r²SCAN and then HSE06, with its answer to a field (149 atoms): 1,076 s on 16 vCPUs (AMD EPYC).", "a core hole of a slab in VASP, in PBEsol and then r²SCAN and then HSE06, 5 runs (149 atoms): 636 to 976 s each on 16 vCPUs (AMD EPYC, Intel Xeon)."]}